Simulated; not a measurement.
{"formula": "TcI2Cl2", "space_group": "Immm", "property": "band gap", "method": {"name": "HSE06, without phonons or spin–orbit coupling", "program": "dft", "known_error": "In our one test on a magnet of a 4d or 5d metal HSE06's gap was about 2 eV wider than the measured one, and in 44 magnetic insulators of 3d metals it missed by 0.7 eV on average."}, "notes": ["Spin–orbit coupling, which is left out, may change this gap.", "Coordinates of k are in the reciprocal axes of the conventional cell.", "The remaining notes are on the crystal's structure and ground state.", "r²SCAN+rVV10 can choose the wrong magnetic order, or give one to a crystal that really has none."], "values": {"band_gap_eV": 1.7, "gap_type": "indirect", "valence_top_at": "zone-boundary point k = (0, 0, 1)", "conduction_bottom_at": "zone-boundary point k = (0.5, 0, 0.5)", "least_direct_gap_eV": 1.73, "least_direct_gap_at": "zone-boundary point k = (0.5, 0, 0.5)", "band_gap_with_spin_orbit_eV": null}, "structure": {"cell": {"a": 7.388, "b": 8.098, "c": 9.371}, "sites": [["Tc", "4e", 0.2144, 0, 0], ["I", "4i", 0, 0, 0.2311], ["I", "4j", 0.5, 0, 0.1923], ["Cl", "8n", 0.226, 0.2869, 0]], "relaxed_in": "r²SCAN+rVV10", "starting_structure": "a calculated one from the Alexandria database"}, "ground_state": {"method": "r²SCAN+rVV10", "program": "dft", "energy_above_hull_meV_per_atom": 11, "band_gap_eV": 0.91, "band_gap_with_spin_orbit_eV": 0.96, "magnetic_order": "antiferromagnetic"}, "notes_on_the_results": {"notes": ["HSE06 with spin–orbit coupling isn't set up here for magnets. The change that the coupling makes in r²SCAN+rVV10 would leave a gap of 1.74 eV, but what it does to this partly filled shell there needn't hold in HSE06."]}, "run_times": {"this_property": ["HSE06 single point with band energies (10 atoms, 3×3×3 k-mesh, bands at 7 k-points, spin-polarised): 37 s on 16 vCPUs (Intel Xeon)."]}}